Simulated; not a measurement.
{"formula": "LuFe2B2", "space_group": "I4/mmm", "property": "electric field gradients and quadrupole couplings", "method": {"name": "r²SCAN", "program": "dft", "known_error": "In our tests on 74 crystals, none a known magnet or with a U, 83 quadrupole couplings lay typically 10% from the measured ones, but small ones can be far off, and in four salts with nearly degenerate d orbitals Fe's Mössbauer splittings were mostly 1.6 to 3 times too large."}, "notes": ["The gradients are for atoms at rest. Vzz is the tensor's principal value of largest size. A coupling is the size of eQVzz/h, for the isotope's tabulated quadrupole moment Q (Stone, IAEA, INDC(NDS)-0833, 2021).", "Spin–orbit coupling is left out, which can move the gradients at and beside Lu. In our tests it moved some heavy elements' by next to nothing, and Bi's in Bi₂Se₃ by over half.", "The gradients are those of the magnetic state, whose order, uneven filling of the orbitals or slight distortion can give a site a gradient or an asymmetry that the structure's symmetry forbids. Where it makes a site's atoms differ, the largest is given. An NQR line leaves out the hyperfine field of that order, which would split it.", "The remaining notes are on the crystal's structure and ground state.", "r²SCAN puts the magnetic metals Cr, Fe and Co too low in energy beside many of their compounds, so one that has been made can seem unstable, most of all where that element is among its competing phases.", "r²SCAN can give a metal moments that are too large, or that the real one lacks, and can choose the wrong order."], "caution": "Some of these results are doubtful; see the notes after them.", "values": {"sites": {"Lu": {"Vzz_1e21_V_per_m2": -12.1, "asymmetry": 0.0, "isotope": "175Lu", "quadrupole_coupling_size_MHz": 1017, "highest_NQR_line_MHz": 218}, "Fe": {"Vzz_1e21_V_per_m2": -1.4, "asymmetry": 0.0}, "B": {"Vzz_1e21_V_per_m2": 0.01}}}, "structure": {"cell": {"a": 3.436, "c": 9.322}, "sites": [["Lu", "2a", 0, 0, 0], ["Fe", "4d", 0, 0.5, 0.25], ["B", "4e", 0, 0, 0.394]], "relaxed_in": "r²SCAN", "starting_structure": "a calculated one from the Materials Project"}, "ground_state": {"method": "r²SCAN", "program": "dft", "energy_above_hull_meV_per_atom": 43, "magnetic_order": "ferromagnetic"}, "notes_on_the_results": {"notes": ["By Löwdin's projections, B's p orbital along the axis of Vzz holds 0.90 electrons, and the two across it 0.92 each on average. These counts move charge from anions to cations, so they compare only between sites with like neighbours, and to about 0.03 electron. In our tests an imbalance of under 0.2 electron followed the gradient poorly.", "At Lu and Fe, a coarser mesh of k-points may change the gradient by up to a quarter, or by 0.04 × 10²¹ V/m² where it is small.", "At B the asymmetry comes out as 0.00, with Vzz along c (towards a neighbouring B), and 11B's coupling and highest NQR line as 0.0054 and 0.0027 MHz. Only Vzz is given as a value, and it shows only that the gradient is near zero, since in a metal so small a one may be mostly the k-mesh's noise."]}, "run_times": {"this_property": ["r²SCAN single point with electric field gradients, 2 runs (5 atoms, spin-polarised): 27 s (4,000 k-points) and 35 s (6,912 k-points) on 16 vCPUs (AMD EPYC).", "r²SCAN single point (5 atoms, 1,600 k-points, spin-polarised): 35 s on 4 vCPUs (AMD EPYC).", "Together these used 19 vCPU-minutes."]}}